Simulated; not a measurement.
{"formula": "Ti2IrPt", "space_group": "P4/mmm", "property": "relaxed structure and formation energy", "method": {"name": "r²SCAN", "program": "dft", "known_error": "On alloys and other crystals with few anions or none in our tests, it missed measured formation enthalpies by 0.05 eV per atom and volumes by 1.5% on average. Its competing phases and elements may have used any of our builds. Put on one zero, their energies agreed within 0.13 meV per atom in nine of ten, but about one magnetic run in fifty ended in another state."}, "notes": ["A learned potential took the relaxation's first steps, and DFT finished it. No distortion of lower symmetry was looked for, except any that an order of spins or orbitals brings, so the crystal may be unstable against one.", "The values with spin–orbit coupling rest on a further run, with no atom moved and the spins started along c. All the others leave it out.", "The hull is built from a list of measured and predicted phases of these elements, in the same method. Most of those were relaxed by a learned potential and then loosely by DFT, which in a few left the potential's cell as it was.", "In our tests the cohesive energies of 22 transition metals missed by 0.4 eV per atom on average, and a compound carries its elements' errors in proportion.", "The states at the Fermi level are averaged over about 0.1 eV.", "The formation energy is relative to ω-Ti (lower in r²SCAN than its usual form), fcc Ir and fcc Pt."], "caution": "Some of these results are doubtful; see the notes after them.", "values": {"formation_energy_eV_per_atom": -0.955, "energy_above_hull_meV_per_atom": 26, "cohesive_energy_eV_per_atom": 6.5, "band_gap_eV": 0.0, "states_at_fermi_level_per_eV_per_atom": 0.75, "unenhanced_sommerfeld_coefficient_mJ_per_K2_per_mol_of_atoms": 1.77, "density_g_per_cm3": 13.23, "volume_Å3_per_atom": 15.16, "magnetic_order": "antiferromagnetic", "kind_of_order_is_decided_in_this_method": true, "net_moment_μB_per_formula_unit": 0.0, "formation_energy_with_spin_orbit_eV_per_atom": -0.946, "band_gap_with_spin_orbit_eV": 0.0, "states_at_fermi_level_with_spin_orbit_per_eV_per_atom": 0.76, "dimensions_of_bonding": 3, "is_polar": false, "nearest_neighbours_Å": {"Ti–Ir": 2.69, "Ti–Pt": 2.8}, "neighbours": {"Ti": "4 Ir at 2.69 Å, 4 Pt at 2.80 Å and 4 Ti at 2.87 Å [cuboctahedron]", "Ir": "8 Ti at 2.69 Å and 4 Ir at 2.87 Å [cuboctahedron]", "Pt": "8 Ti at 2.80 Å and 4 Pt at 2.87 Å [cuboctahedron]"}, "shortest_distances_of_other_pairs_Å": {"Ir–Pt": 3.69}, "lowest_mixture_of_other_formulas": [{"formula": "TiIr", "space_group": "Cmmm", "share_of_atoms": 0.5, "formation_energy_eV_per_atom": -0.957, "structure_is_from": "OQMD"}, {"formula": "TiPt", "space_group": "P2_1/m", "share_of_atoms": 0.5, "formation_energy_eV_per_atom": -1.005, "structure_is_by_analogy": true}], "energy_above_that_mixture_meV_per_atom": 26}, "structure": {"cell": {"a": 2.865, "c": 7.385}, "sites": [["Ti", "2g", 0, 0, 0.2393], ["Ir", "1c", 0.5, 0.5, 0], ["Pt", "1d", 0.5, 0.5, 0.5]], "relaxed_in": "r²SCAN", "before_relaxation": {"source": "a calculated one from the Alexandria database", "space_group": "P4/mmm", "cell": {"a": 2.886, "c": 7.389}, "sites": [["Ti", "2g", 0, 0, 0.2392], ["Ir", "1c", 0.5, 0.5, 0], ["Pt", "1d", 0.5, 0.5, 0.5]]}}, "notes_on_the_results": {"notes": ["Another structure of this formula, one built by analogy with a form of Ti₂NiIr, in space group Fm-3m, lies 137 meV per atom above the crystal.", "DFT often gives a metal weak moments that the real one lacks, so this one's may not be real."]}, "run_times": {"relaxation_and_ground_state": ["The learned potential PET-MAD, first guess at the structure, which DFT may not use (4 atoms): 14 s on 4 vCPUs (Intel Xeon).", "r²SCAN single point, 14 runs: from 7 s (4 atoms, 144 k-points, spin-polarised) to 25 s (8 atoms, 288 k-points, spin-polarised, light settings) on 4 vCPUs (AMD EPYC), summing to 3.4 min.", "r²SCAN relaxation, 2 runs (4 atoms, 588 k-points, spin-polarised, 5 steps): 19 to 20 s each on 4 vCPUs (AMD EPYC).", "r²SCAN relaxation, 2 runs (4 atoms, 3,468 k-points, spin-polarised): 13 s (4 steps) and 30 s (5 steps) on 16 vCPUs (AMD EPYC).", "r²SCAN single point with band energies (4 atoms, 3,468 k-points, bands at 329 k-points, spin-polarised): 19 s on 16 vCPUs (AMD EPYC).", "r²SCAN single point with density of states (4 atoms, 2,250 k-points, spin-polarised): 32 s on 4 vCPUs (AMD EPYC).", "r²SCAN+SOC single point with density of states (4 atoms, 2,250 k-points): 24 s on 16 vCPUs (AMD EPYC).", "Together these used 42 vCPU-minutes."]}}